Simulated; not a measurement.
{"formula": "LaNi3Zn2", "space_group": "P6/mmm", "property": "relaxed structure and formation energy", "method": {"name": "r²SCAN", "program": "dft", "known_error": "On alloys and other crystals with few anions or none in our tests, it missed measured formation enthalpies by 0.05 eV per atom and volumes by 1.5% on average. Its competing phases and elements may have used any of our builds. Put on one zero, their energies agreed within 0.13 meV per atom in nine of ten, but about one magnetic run in fifty ended in another state."}, "notes": ["A learned potential took the relaxation's first steps, and DFT finished it. No distortion of lower symmetry was looked for, except any that an order of spins or orbitals brings, so the crystal may be unstable against one.", "The hull is built from a list of measured and predicted phases of these elements, in the same method. Most of those were relaxed by a learned potential and then loosely by DFT, which in a few left the potential's cell as it was.", "In our tests the cohesive energies of 22 transition metals missed by 0.4 eV per atom on average, and a compound carries its elements' errors in proportion.", "The states at the Fermi level are averaged over about 0.1 eV.", "A label such as La1 counts that element's sites, in the structure's order.", "The formation energy is relative to double hcp La, ferromagnetic fcc Ni and hcp Zn."], "structure": {"cell": {"a": 8.959, "c": 3.946}, "sites": [["La", "1a", 0, 0, 0], ["La", "2d", "1/3", "2/3", 0.5], ["Ni", "3f", 0.5, 0, 0], ["Ni", "6l", 0.1815, 0.363, 0], ["Zn", "6k", 0.3078, 0, 0.5]], "relaxed_in": "r²SCAN", "before_relaxation": {"source": "a guess, made by putting other elements into another crystal's structure, and relaxing or resizing it with learned potentials", "space_group": "P6/mmm", "cell": {"a": 8.956, "c": 3.949}, "sites": [["La", "1a", 0, 0, 0], ["La", "2d", "1/3", "2/3", 0.5], ["Ni", "3f", 0.5, 0, 0], ["Ni", "6l", 0.1807, 0.3614, 0], ["Zn", "6k", 0.3102, 0, 0.5]]}}, "values": {"formation_energy_eV_per_atom": -0.365, "energy_above_hull_meV_per_atom": 0, "cohesive_energy_eV_per_atom": 3.84, "band_gap_eV": 0.0, "states_at_fermi_level_per_eV_per_atom": 0.44, "unenhanced_sommerfeld_coefficient_mJ_per_K2_per_mol_of_atoms": 1.04, "density_g_per_cm3": 8.09, "volume_Å3_per_atom": 15.24, "magnetic_order": "none", "dimensions_of_bonding": 3, "is_polar": false, "nearest_neighbours_Å": {"Ni–Zn": 2.44, "Ni–Ni": 2.48, "La–Ni": 2.82}, "neighbours": {"La1": "6 Ni at 2.82 Å, 12 Zn at 3.39 Å and 2 La at 3.95 Å", "La2": "12 Ni (6 at 3.07 and 6 at 3.25 Å), 6 Zn at 3.11 Å and 2 La at 3.95 Å", "Ni1": "4 Ni at 2.48 Å, 4 Zn at 2.62 Å and 4 La at 3.25 Å", "Ni2": "4 Zn at 2.44 Å, 4 Ni (2 at 2.48 and 2 at 2.82 Å) and 3 La (1 at 2.82 and 2 at 3.07 Å)", "Zn": "6 Ni (4 at 2.44 and 2 at 2.62 Å), 2 Zn at 2.76 Å and 4 La (2 at 3.11 and 2 at 3.39 Å)"}, "lowest_mixture_of_other_formulas": [{"formula": "LaNi2Zn3", "space_group": "P6/mmm", "share_of_atoms": 0.5, "formation_energy_eV_per_atom": -0.367, "structure_is_by_analogy": true}, {"formula": "LaNi4Zn", "space_group": "Cmmm", "share_of_atoms": 0.5, "formation_energy_eV_per_atom": -0.304, "structure_is_by_analogy": true}], "energy_above_that_mixture_meV_per_atom": -30}, "notes_on_the_results": {"notes": ["Another structure of this formula, one from the Materials Project in space group P6/mmm too but with its atoms arranged differently, lies 31 meV per atom above the crystal.", "The relaxed crystal is itself among the listed phases, one built by analogy with a form of TbNi₃Ga₂.", "No lower state came from starting with parallel spins."]}, "run_times": {"relaxation_and_ground_state": ["The learned potential PET-OMat, first guess at the structure, which DFT may not use (18 atoms): 12 s on 4 vCPUs (AMD EPYC).", "r²SCAN single point, 4 runs (18 atoms): from 19 s (144 k-points, light settings) to 45 s (144 k-points, spin-polarised, light settings) on 4 vCPUs (Intel Xeon), summing to 2.3 min.", "r²SCAN single point (18 atoms, 468 k-points): 21 s on 16 vCPUs (Intel Xeon).", "r²SCAN relaxation (18 atoms, 250 k-points, 5 steps): 15 s on 16 vCPUs (Intel Xeon).", "r²SCAN single point with band energies (18 atoms, 250 k-points, bands at 108 k-points): 29 s on 16 vCPUs (Intel Xeon).", "Together these used 27 vCPU-minutes."]}}